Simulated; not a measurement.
{"formula": "TiSn7O16", "space_group": "Immm", "property": "point defect", "of": {"defect": "Al on Sn's site", "site": ["Sn", "4i", 0, 0, 0.2474]}, "method": {"name": "r²SCAN supercell at one k-point, searched from several starting structures in PBEsol, relaxed in VASP, given its energies by single points in our DFT code, corrected for its size, and set against HSE06's band edges", "program": "VASP 6.6.1 for the supercells' structures, with our DFT code for their energies, our DFT code for the band edges and the permittivity, and pydefect 0.10.1 for the correction", "known_error": "Twenty-four acceptors' levels were 0.26 eV from measured ones on average, and mostly too deep, and localised holes were up to 0.8 eV too deep; formation energies were 0.5 eV off for Schottky and Frenkel pairs, nearly all in halides, and a like calculation of neutral oxygen vacancies was 0.8 eV off. All those tests but the oxygen vacancies' had VASP's energies for the supercells, and not our DFT code's. The cells weren't relaxed again in our DFT code, which would usually change the energies only slightly. A capture's relaxation and emission peak are more sensitive to that."}, "notes": ["This Al has no valence electron left to give once the defect's charge is −1, so at +1 the further holes are on the host's atoms, some of which may have formed a new bond. Only the nearest neighbours are listed, so longer bonds may be left out. In such a compound of Ti, HSE06's gap may be too wide as well as too narrow, and the levels' depths err with it. The edges' error also passes into the formation energies of charged states, and of those with a shallow or localised carrier.", "The remaining notes are on the crystal's structure and ground state.", "The gap in r²SCAN is typically 20 to 30% too narrow, by our tests."], "caution": "Some of these results are doubtful; see the notes after them.", "structure": {"cell": {"a": 6.7, "b": 6.708, "c": 12.692}, "sites": [["Ti", "2a", 0, 0, 0], ["Sn", "2c", 0.5, 0.5, 0], ["Sn", "4i", 0, 0, 0.2474], ["Sn", "4j", 0.5, 0, 0.1236], ["Sn", "4j", 0.5, 0, 0.3757], ["O", "4e", 0.2988, 0, 0], ["O", "4f", 0.1955, 0.5, 0], ["O", "8l", 0, 0.1904, 0.1189], ["O", "8l", 0, 0.1944, 0.374], ["O", "8m", 0.3058, 0, 0.2499]], "relaxed_in": "r²SCAN", "starting_structure": "an ordered model of a disordered alloy, made by putting other elements into a structure from the Materials Project or the Crystallography Open Database and relaxing it with the learned potential PET-OMat"}, "values": {"host_band_gap_eV": 3.39, "stable_charges": null, "transition_levels": [{"charges": "+1/0", "above_valence_band_eV": null, "below_conduction_band_eV": null}, {"charges": "0/-1", "above_valence_band_eV": null, "below_conduction_band_eV": null}], "formation_energy_with_fermi_level_at_valence_band_top_eV": {"+1": null, "0": 2.26, "-1": 3.03}, "formation_energy_with_fermi_level_in_mid_gap_eV": 1.34, "growth_for_these_energies": {"favours_the_defect": "most", "chemical_potentials_from_elements_at_0_K_eV": {"Al": -6.62, "Sn": -3.41}, "in_equilibrium_with": ["the phases into which the crystal would decompose, in its place", "O₂ gas at 1000 K and 1 bar", "solid TiO₂ from the Materials Project", "solid Al₂O₃ from the Materials Project"]}, "unpaired_electrons": {"+1": null, "0": 1, "-1": 0}, "capture_of_a_carrier": {"charge_before": 0, "captures": "electron", "zero_phonon_line_eV": 2.62, "relaxation_energy_eV": 1.0, "mean_phonon_energy_meV": 61, "huang_rhys_factor": 16.5, "classical_barrier_to_nonradiative_capture_eV": 0.65, "emission_peak_if_radiative_eV": 1.61, "emission_width_at_300_K_eV": 0.64}}, "ground_state": {"method": "r²SCAN", "program": "our DFT code", "energy_above_hull_meV_per_atom": 15, "magnetic_order": "none"}, "notes_on_the_results": {"notes": ["Charges from +1 to −1 were calculated, in a supercell of 96 atoms whose images lie 9.5 Å apart. There, at one mean-value k-point, away from Γ, VASP relaxed ten defect structures with PBEsol, and then, with r²SCAN, the best at each charge that the defect held. A relaxation stops, often at its first step in the second functional, once it is predicted to gain under 4 meV more in the first or 8 meV in the second, and that gain is counted. One that runs out of steps may have up to 50 meV left. The size correction (after Kumagai and Oba) uses a static permittivity of 13.3 to 18.1 by axis. Of three sites it is on the one that is lowest at a charge of −1, by 0.02 and 0.02 eV in PBEsol. Its other charges were started only there, and on another site its levels may differ. Of the four sites that Sn has, only three were calculated.", "Aligned by the mean electrostatic potential, HSE06's valence-band top lies 0.86 eV below r²SCAN's, and its conduction-band bottom 0.18 eV above r²SCAN's, whose gap is 2.35 eV with the supercell's settings. These values leave out spin–orbit coupling, which hardly changes the ground state's gap. Unless it is said below, a deep level stays put while those edges move, so its depth changes by that edge's shift.", "The formation energies and levels are from single points in our DFT code with r²SCAN, at the same k-point, on the structures that VASP relaxed: the perfect cell's and the defect's at charges of +1, 0 and −1, and also as the trapped hole distorts it. The elements' energies are our DFT code's too, as the chemical potentials are. The structures, the spins, the orbitals that decide which states count and the relaxation that follows a capture are VASP's. So are r²SCAN's own gap and band edges above, and the energy by which the perfect crystal traps a carrier, which therefore compares only roughly with the energies here.", "The level (+1/0) isn't settled, since if the localised hole comes out too deep, it comes out too near the valence band. At the level (0/−1) the hole is localised on a single O (one with 1 Al and 2 Sn neighbours). Its energy is taken from the orbital that it empties, in the distorted cell with that orbital filled, since r²SCAN would spread it out, and moves with the valence-band top from r²SCAN to HSE06.", "At a charge of −1, it has 6 O at 1.95 to 1.98 Å, where Sn had 6 O at 2.06 Å. At a charge of +1, it has 6 O at 1.81 to 2.04 Å, where Sn had 6 O at 2.06 Å, and lies 0.3 Å off the site, and one O atom has moved 0.9 Å off its site. At a charge of 0 the defect has the localised hole. 75% of its orbital is on one O. The O's bond to Al, of 1.95 Å, lengthens by 0.08 Å, and its 2 bonds to Sn, of 2.06 Å, lengthen by 0.13 Å.", "These energies put the crystal 15 meV per atom above its competing phases of other formulas, which is within the functional's error, so it is taken as level with them, which narrows the chemical potentials' range or fixes them.", "At a charge of 0 the defect can capture an electron from the conduction-band bottom, which frees 2.62 eV. The atoms then move, by 2.0 amu^½ Å in mass-weighted distance, and give 1.00 eV to phonons, so the emission peaks at 1.61 eV. Of that relaxation, 0.31 eV is the correction for the cell's size, mostly for the ions' polarisation beyond it. The motion and its forces are only those within the cell. By the forces that set off that motion, the phonons' mean energy is 61 meV, and so the Huang–Rhys factor is 17. That makes the band 0.58 eV wide at half its height in the cold, and 0.64 eV at 300 K. The two states' parabolas cross 0.65 eV up, which is the classical barrier to capture without light. Any error in HSE06's gap passes into these energies. Stiff modes rule the phonons' mean energy, so the Huang–Rhys factor is a lower bound. The electron is taken from its band's edge, though by this method it first traps itself in this crystal, by 0.21 eV, which would lower the zero-phonon line by as much. In our tests in GaN, this method's emission peaks were 0.15 to 0.9 eV too low.", "By this method a hole also traps itself in the perfect crystal, by 0.30 eV, so no more than the rest of its depth binds it to the defect.", "O₂ is taken as no richer than at 1000 K and 1 bar, and all else is at 0 K. With the Fermi level less than 0.36 eV below the conduction-band bottom its energy is below zero, so it would form until it had pushed the Fermi level back.", "With two or more holes, this defect may have a lower structure than the search found, since two O atoms can then bond, and not every pair was tried. So the values that this is likeliest to change aren't given, and the others are for the structures that were found."]}, "run_times": {"this_property": ["Our DFT code, r²SCAN single point, 6 runs: from 19 s (24 atoms, 32 k-points) to 2.2 min (96 atoms, 1 k-point, spin-polarised) on 4 vCPUs (Intel Xeon), summing to 7.3 min.", "Our DFT code, HSE06 single point (24 atoms, 32 k-points): 62 s on 16 vCPUs (AMD EPYC).", "Our DFT code, r²SCAN single point with band energies, 2 runs (24 atoms, 75 k-points): 23 s (bands at 4 k-points) and 46 s (bands at 14 k-points) on 4 vCPUs (Intel Xeon).", "Our DFT code, r²SCAN DFPT Γ-point phonons, permittivity and Born charges with their ground state (24 atoms, 72 k-points, further k-points of its own for the field's response): 95 s on 16 vCPUs (AMD EPYC).", "pydefect, finite-size charge corrections, 14 runs: 2 to 7 s each on 4 vCPUs, summing to 45 s.", "Its runs, timed or not, include those on the perfect crystal, and any on an element, but not those behind its hull of competing phases."]}}